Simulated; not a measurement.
{"formula": "NiZr3S6", "space_group": "R-3", "property": "electric field gradients and quadrupole couplings", "method": {"name": "r²SCAN", "program": "dft", "known_error": "In our tests on 74 crystals, none a known magnet or with a U, 83 quadrupole couplings lay typically 10% from the measured ones, but small ones can be far off, and in four salts with nearly degenerate d orbitals Fe's Mössbauer splittings were mostly 1.6 to 3 times too large."}, "notes": ["The gradients are for atoms at rest. Vzz is the tensor's principal value of largest size. A coupling is the size of eQVzz/h, for the isotope's tabulated quadrupole moment Q (Stone, IAEA, INDC(NDS)-0833, 2021). A site's number counts its element's sites in the structure's order.", "The gradients are those of the magnetic state, whose order, uneven filling of the orbitals or slight distortion can give a site a gradient or an asymmetry that the structure's symmetry forbids. Where it makes a site's atoms differ, the largest is given. An NQR line leaves out the hyperfine field of that order, which would split it.", "The remaining notes are on the crystal's structure and ground state.", "Without a U, r²SCAN can turn an insulating sulfide or selenide with moments into a metal, as r²SCAN did GaV₄S₈ in our tests, though most such metals had no gap in HSE06 either.", "r²SCAN can give a metal moments that are too large, or that the real one lacks, and can choose the wrong order."], "caution": "Some of these results are doubtful; see the notes after them.", "structure": {"cell": {"a": 6.254, "c": 17.455}, "sites": [["Ni", "3a", 0, 0, 0], ["Zr", "3b", 0, 0, 0.5], ["Zr", "6c", 0, 0, 0.1742], ["S", "18f", 0.0057, 0.3244, 0.0801]], "relaxed_in": "r²SCAN", "starting_structure": "a calculated one from the Alexandria database"}, "values": {"sites": {"Ni": {"Vzz_1e21_V_per_m2": null}, "Zr1": {"Vzz_1e21_V_per_m2": -1.57, "asymmetry": 0.02, "isotope": "91Zr", "quadrupole_coupling_size_MHz": 6.7, "highest_NQR_line_MHz": 2.01}, "Zr2": {"Vzz_1e21_V_per_m2": -2.24, "asymmetry": 0.01, "isotope": "91Zr", "quadrupole_coupling_size_MHz": 9.55, "highest_NQR_line_MHz": 2.87}, "S": {"Vzz_1e21_V_per_m2": 4.03, "asymmetry": 0.43, "Vzz_axis": "towards a neighbouring Ni", "isotope": "33S", "quadrupole_coupling_size_MHz": 6.77, "highest_NQR_line_MHz": 3.49}}}, "ground_state": {"method": "r²SCAN", "program": "dft", "energy_above_hull_meV_per_atom": 61, "magnetic_order": "antiferromagnetic"}, "notes_on_the_results": {"notes": ["In 10²¹ V/m², Vzz comes out as +0.75 (asymmetry 0.37) at Ni. That isn't given as a value, since it changes much with the k-points.", "By Löwdin's projections, S's p orbital along the axis of Vzz holds 1.52 electrons, and the two across it 1.57 each on average. These counts move charge from anions to cations, so they compare only between sites with like neighbours, and to about 0.03 electron. In our tests an imbalance of under 0.2 electron followed the gradient poorly.", "At Zr1 and Zr2, a coarser mesh of k-points may change the gradient by up to a quarter, or by 0.04 × 10²¹ V/m² where it is small."]}, "run_times": {"this_property": ["r²SCAN single point with electric field gradients, 2 runs (20 atoms, spin-polarised): 71 s (240 k-points) and 1.8 min (480 k-points) on 16 vCPUs (AMD EPYC).", "r²SCAN single point (20 atoms, 224 k-points, spin-polarised): 81 s on 16 vCPUs (AMD EPYC).", "Together these used 69 vCPU-minutes."]}}